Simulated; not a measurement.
{"film": "amorphous In–Ga–Zn oxide (In:Ga:Zn = 1:1:4)", "defect": "an oxygen vacancy", "method": "Plane-wave PAW DFT in VASP 6.6.1, with the potentials In_d, Ga_d_GW, Zn, O and H, at 450 eV, in a periodic amorphous cell of about 72 metal atoms, made self-consistent at the one k-point (¼, ¼, ¼). Each run begins with a rough one in PBEsol, which in a charged cell gives a BRMIX warning, as it starts from neutral atoms. Every run is a single point at a structure that r²SCAN relaxed in our DFT code, in a cell that a learned potential had quenched. A defect's structure is a minimum from a search about one site. It needn't be the lowest there, nor its charge the stable one. The cell has one defect for about 100 O, and a uniform background cancels any charge. Its O are matched to the perfect film's by the least movement, which also names any vacant site, and a distance from the defect is from the nearest of that site and its H. r²SCAN and LAK are meta-GGAs, and HSE06 is a screened hybrid. A hyperfine coupling, as ESR or ENDOR sees it, is between the cell's one unpaired electron and a nucleus, with the atoms at rest, scalar relativity and no spin–orbit coupling. It has an isotropic (Fermi contact) part and a dipolar one, and its principal values include both. The core's polarisation is included for O, and left out for the metals. The nuclear g-factors are 5.586 for ¹H, −0.758 for ¹⁷O, 1.231 for ¹¹⁵In, 1.344 for ⁶⁹Ga and 0.350 for ⁶⁷Zn, from PySCF's table. An atom's spin is that within its own sphere, so the atoms' spins add up to less than one, and H's small sphere holds only about 37% of a neutral H atom's. The spread is the share of the atoms over which the spin lies, by the participation ratio of their spins' sizes. The pattern's standard deviation is that in field of all the ESR lines together, resolved splittings included, from the couplings of all the cell's In, Ga and H, taken as those isotopes, over all directions, at a g of 2 and in a much greater field. It isn't one line's width, and where one nucleus gives most of it, ESR may see separate lines. In, Ga and Zn count as bonded to O within 2.65, 2.35 and 2.5 Å, and to H within 2.45, 2.2 and 2.25, and H to O within 1.3.", "film's_making": "The film is modelled by 6 cubic, periodic and stoichiometric cells of 156 atoms, with no surface and no hydrogen of their own. A learned potential cooled each from a melt, at 10 K/ps from 1,900 to 700 K, at no pressure. 2 more of this film's cells were dropped for beginning to crystallise. r²SCAN relaxed the cells to zero pressure, though a cube keeps a shear stress of about 1 GPa, and aged them: it put a vacancy (neutral, and +2) or a proton at each O, or a hydride beside each metal atom, relaxed, undid that and relaxed again, and kept any form that was over 0.04 eV lower with no O–O or metal–metal bond. A wider search can still find lower ones. A sputtered or ALD film isn't made so, and its structure may differ.", "known_errors": "Such a form is almost never the stable one, and many sites have none. Of about 2,100, 99% lay over the mean of the two neighbouring charges in HSE06, and a neutral H atom by 1.7 to 3.2 eV. In eight small radicals in r²SCAN, each element's largest principal values were on average within 3% of those of PySCF with all electrons. In another, whose spin lies in a p orbital of O, r²SCAN's isotropic part there was 50% too large, and HSE06's 4%. At a Zn with spin in its d shell, the core's term that is left out can exceed the isotropic coupling. In six defects' cells in r²SCAN, four k-points moved the largest isotropic coupling by at most 3%, though in three the gap closed, so a larger cell, which wasn't tried, might not hold the electron so. LAK's and HSE06's values are at r²SCAN's structure, and would differ at their own. No second code has repeated a film.", "lab_check": "Against the largest principal values at ten nuclei, of interstitial Zn in ZnSe, H in CaF₂, muonium in MgO and the radicals ZnH, GaO and InO, HSE06's median miss was 5%, with eight within 30%, which passes our bars of 15% and three quarters. r²SCAN's was 5%, and LAK's 6%. But the only Ga and In among them, in GaO and InO, were 46 and 68% too small in HSE06, 30 and 44% in r²SCAN, and 10 and 12% in LAK. We found no measured coupling of a vacancy, or in a film.", "series": "Hyperfine couplings: oxygen vacancies in amorphous In–Ga–Zn oxide (In:Ga:Zn = 1:1:4)", "cell": {"name": "cell 2, site 110, from a later search", "atoms_with_no_defect": "In12 Ga12 Zn48 O84", "side_Å": 12.43, "film's_density_g/cm³": 5.7}, "charge": "+1", "metals_about_the_vacant_site_in_the_perfect_film": "Zn4", "atoms_within_4_Å_of_the_defect_or_described_below,_by_their_numbers_in_this_cell,_xyz_in_Å": "the vacant site: 0.00 0.00 0.00; Zn 66: 0.05 -0.53 1.69; Zn 34: 2.07 0.38 0.11; O 115: 0.58 -2.33 1.07; O 117: -1.72 -1.26 2.07; Zn 68: -2.65 1.21 -0.92; O 72: 2.06 2.12 -0.82; O 87: -1.34 2.15 -1.94; Zn 27: 0.32 -3.12 -0.70; In 9: 0.70 2.08 -2.55; O 142: 0.41 0.24 3.45; O 109: 1.59 0.34 -3.13; O 76: 2.91 0.94 1.78; O 102: -3.53 -0.31 -0.28; O 90: 3.42 -0.61 -0.93; Zn 60: -1.21 -3.18 1.56; Ga 14: -3.43 -1.00 1.38; O 101: -1.17 -3.04 -2.02; Zn 56: 1.65 1.80 2.99; O 119: 0.64 3.22 2.03; In 4: -0.87 1.45 4.65; Zn 58: 2.07 -3.10 2.07", "about_this_form": ["In r²SCAN this form's highest filled level lies over the conduction edge or within 0.6 eV of it, so in a larger cell the band may take its electrons.", "The perfect film here is a lower form of the cell, to which the search for this defect led."], "electrons": "one more than O²⁻, OH⁻, H⁻ and H₂ need", "spin's_spread": {"r²SCAN": 0.059, "LAK": 0.058, "HSE06": 0.047}, "atom_with_the_most_spin_in_its_sphere": {"r²SCAN": "Zn 66", "LAK": "Zn 66", "HSE06": "Zn 66"}, "nuclei,_which_are_any_H_and_the_atoms_with_the_most_spin_or_contact_density": [{"nucleus": "⁶⁷Zn of atom 66", "neighbours": "O at 1.95, 1.96 and 1.98 Å; nearest metal Zn at 2.72 Å", "from_the_defect_Å": 1.78, "in_the_perfect_film": "O at 1.92, 1.95, 1.97 and 2.07 Å; nearest metal Zn at 2.87 Å", "moved_from_there_Å": 0.27, "spin_in_s,_p_and_d": {"r²SCAN": "0.061 0.051 0.006", "LAK": "0.063 0.054 0.004", "HSE06": "0.067 0.053 0.006"}, "isotropic_coupling_MHz": {"r²SCAN": 276, "LAK": 275, "HSE06": 295}, "principal_values_MHz": {"r²SCAN": [265, 269, 293], "LAK": [264, 268, 294], "HSE06": [284, 288, 314]}}, {"nucleus": "⁶⁷Zn of atom 34", "neighbours": "O at 1.95, 1.97 and 1.97 Å; nearest metal Zn at 2.72 Å", "from_the_defect_Å": 2.11, "in_the_perfect_film": "O at 1.97, 1.98, 1.98 and 2.00 Å; nearest metal Zn at 2.97 Å", "moved_from_there_Å": 0.17, "spin_in_s,_p_and_d": {"r²SCAN": "0.054 0.049 0.003", "LAK": "0.057 0.052 0.002", "HSE06": "0.061 0.052 0.003"}, "isotropic_coupling_MHz": {"r²SCAN": 245, "LAK": 246, "HSE06": 266}, "principal_values_MHz": {"r²SCAN": [235, 236, 263], "LAK": [236, 237, 266], "HSE06": [256, 257, 285]}}, {"nucleus": "¹⁷O of atom 115", "neighbours_(and_how_many_O_each_metal_has)": "Zn at 1.95 Å (4 O), Zn at 1.95 Å (4 O), Zn at 1.98 Å (3 O), Zn at 2.03 Å (4 O)", "from_the_defect_Å": 2.63, "in_the_perfect_film": "Zn at 1.93 Å (4 O), Zn at 1.95 Å (4 O), Zn at 2.02 Å (4 O), Zn at 2.07 Å (4 O)", "moved_from_there_Å": 0.19, "spin_in_s,_p_and_d": {"r²SCAN": "0.008 0.052 0.000", "LAK": "0.009 0.057 0.000", "HSE06": "0.009 0.050 0.000"}, "isotropic_coupling_MHz": {"r²SCAN": -75.3, "LAK": -78.3, "HSE06": -79.6}, "principal_values_MHz": {"r²SCAN": [-65.0, -65.2, -95.5], "LAK": [-68.0, -68.4, -98.5], "HSE06": [-69.4, -69.7, -99.9]}}, {"nucleus": "¹⁷O of atom 76", "neighbours_(and_how_many_O_each_metal_has)": "Zn at 1.90 Å (4 O), Zn at 1.95 Å (4 O), Zn at 1.95 Å (3 O), Zn at 2.11 Å (4 O)", "from_the_defect_Å": 3.54, "in_the_perfect_film": "Zn at 1.92 Å (4 O), Zn at 1.94 Å (4 O), Zn at 1.98 Å (4 O), Zn at 2.13 Å (4 O)", "moved_from_there_Å": 0.15, "spin_in_s,_p_and_d": {"r²SCAN": "0.005 0.045 0.000", "LAK": "0.005 0.046 0.000", "HSE06": "0.005 0.042 0.000"}, "isotropic_coupling_MHz": {"r²SCAN": -42.7, "LAK": -43.8, "HSE06": -46.5}, "principal_values_MHz": {"r²SCAN": [-33.7, -33.8, -60.5], "LAK": [-35.3, -35.5, -60.6], "HSE06": [-37.9, -38.1, -63.6]}}, {"nucleus": "¹¹⁵In of atom 4", "neighbours": "O at 2.07, 2.13, 2.15, 2.16 and 2.36 Å; nearest metal Zn at 3.03 Å", "from_the_defect_Å": 4.94, "in_the_perfect_film": "O at 2.06, 2.15, 2.15, 2.16 and 2.37 Å; nearest metal Zn at 3.01 Å", "moved_from_there_Å": 0.1, "spin_in_s,_p_and_d": {"r²SCAN": "0.004 0.001 0.000", "LAK": "0.003 0.001 0.000", "HSE06": "0.004 0.001 0.000"}, "isotropic_coupling_MHz": {"r²SCAN": 121, "LAK": 88, "HSE06": 106}, "principal_values_MHz": {"r²SCAN": [119, 120, 124], "LAK": [86, 86, 90], "HSE06": [104, 105, 109]}}, {"nucleus": "⁶⁷Zn of atom 58", "neighbours": "O at 1.93, 1.95, 1.96 and 2.04 Å; nearest metal Zn at 2.82 Å", "from_the_defect_Å": 4.26, "in_the_perfect_film": "O at 1.93, 1.95, 1.97 and 2.05 Å; nearest metal Zn at 2.85 Å", "moved_from_there_Å": 0.14, "spin_in_s,_p_and_d": {"r²SCAN": "0.002 0.001 0.001", "LAK": "0.002 0.001 0.001", "HSE06": "0.002 0.001 0.001"}, "isotropic_coupling_MHz": {"r²SCAN": 8.6, "LAK": 7.2, "HSE06": 7.6}, "principal_values_MHz": {"r²SCAN": [8.1, 8.6, 9.2], "LAK": [6.6, 7.0, 7.9], "HSE06": [7.2, 7.5, 8.2]}}], "ESR_pattern's_standard_deviation_mT": {"whole": {"r²SCAN": 13.7, "LAK": 9.8, "HSE06": 11.6}, "without_the_nucleus_that_adds_most": {"r²SCAN": 5.9, "LAK": 3.8, "HSE06": 3.9}}, "run_times": ["r²SCAN single point with spin, and hyperfine couplings, in VASP (155 atoms): 2,006 s on 16 vCPUs (AMD EPYC).", "LAK single point with spin, and hyperfine couplings, in VASP (155 atoms): 1,627 s on 16 vCPUs (Intel Xeon).", "HSE06 single point with spin, and hyperfine couplings, in VASP (155 atoms): 4,299 s on 32 vCPUs (Intel Xeon)."]}